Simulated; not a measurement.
{"fragment": "COOH", "formula": "CHO2", "covered_by": "(EtCp)*, 3 in the cell, or 1.7 a nm²", "abbreviations": {"EtCp": "ethylcyclopentadienyl, C7H9"}, "face": "Rh(211)", "about": "Part of a network of reactions for the thermal atomic layer deposition of Rh on itself. The slab was cut from the crystal at rev-vdW-DF2's lattice (a = 3.811 Å), and is 8.4 Å thick, with its lowest 50% of atoms held. It has (111) terraces three atoms wide, between (100) steps. In rev-vdW-DF2's tests of this slab with Cl, CO and an adatom, a finer k-mesh than the energies' moved an energy of adsorption by up to 0.02 eV (1.3%), a wider cell (where the site was the same) by 0.006 eV (0.4%), and more held layers by 0.03 eV (1.7%), where the percentages are of those energies' mean size. The clean slab has no moment in rev-vdW-DF2, but r²SCAN+rVV10 has a magnetic state that is 2 meV an atom lower, which isn't used.", "method": "Plane-wave PAW DFT in our DFT code. rev-vdW-DF2 made the structures and vibrations, from starts that learned potentials proposed, and r²SCAN+rVV10, optB88-vdW and RPBE are single points on those structures. optB88-vdW is close kin to rev-vdW-DF2, so their agreement shows little. RPBE has no dispersion, so it binds large fragments too weakly, to the slab and to each other. A star marks what is adsorbed. Energies are electronic, with no zero-point energy unless they say so. PET-MAD ran with D3 dispersion. The slab is Rh120, with its lowest 60 atoms held, in a cell of 1.78 nm² by 25 Å, with a dipole correction. Its k-mesh is 2×2 shifted for structures and 2×2 shifted for energies, which are extrapolated from a Gaussian smearing of 0.2 eV. Each energy had a search for lower electronic states. rev-vdW-DF2's also tested for a magnet, and the other methods have spin only where it found one. In a bond or a structure the slab's atoms are marked (s) and the layer's (l), and z is from the slab's highest atom under the layer alone. Atoms count as bonded within 1.22 times the sum of their covalent radii plus 0.1 Å, and hollows of different stacking aren't told apart. Wavenumbers are with the slab held still, so by the reduced mass the stretch of a bond to one of its atoms is too low, by up to about half where that atom is much the lighter. The layer is held still too, so the stretch of a heavy atom's bond to one of its light atoms can be several times too low. The layer's copies are spectators, and whatever the equation names is added to them. Every structure has that same count, which stay whole on the slab but are arranged anew, and its energy is taken against the layer alone, as its own search arranged it, which needn't be the lowest way. What is added can squeeze the spectators into the rest of a small cell, which can cost more than on a wide face at this coverage. Only a metal atom that is added, bare or in a complex, may bond to spectators, and not if one of its ligands is their like. Any other bond to one counts as another species, and so as another step. Whether such a layer would form, or last at a process's temperature, isn't tested here.", "the_layer_alone_in_rev-vdW-DF2": {"copies_by_their_bonds": {"C to 1 Rh (×5)": 3}}, "known_errors": ["Against 9 binding energies of H, O and small molecules on Ru, Rh and Ir, derived from measurements, the mean absolute error was 0.33 eV (29% of the mean size) in rev-vdW-DF2, 0.49 (43%) in r²SCAN+rVV10, 0.33 (29%) in optB88-vdW and 0.29 (25%) in RPBE. In rev-vdW-DF2, all of them were too strong. RPBE's error is mostly that of NH₃ and two alkanes, which it binds too weakly or not at all. In rev-vdW-DF2, 7 differences between them of over 0.2 eV (0.61 on average) were 25% off, and 100% had the right sign. So rev-vdW-DF2 missed our pass mark (0.2 eV and 25%, with differences under 50% off and 85% right in sign). Trends between faces are barely tested. No measured case had a halogen, a precursor or a large ligand, or was on Mo or a compound.", "That check is of clean faces. Among spectators only two values were checked, water's binding among O on Ru and CO's barrier to burning among O on Rh (with 0.44 of a layer, against the measured 0.5), and the mean absolute error was 0.18 eV (20% of the mean size) in rev-vdW-DF2, 0.33 (37%) in r²SCAN+rVV10, 0.18 (21%) in optB88-vdW and 0.27 (30%) in RPBE. These are too few for a pass.", "A lower arrangement may exist. A fragment that is no step's reactant has seldom had such a start.", "Of 161 random states and tops on covered faces, a search twice as long from another seed found one lower by over 0.1 eV for 29 (18%), by 1.12 eV at most, and only a higher one for 25. It found one for 1 of the 2 that had none.", "In 14 random cases with no spin in the narrower cells, VASP's r²SCAN+rVV10 gave the saddles' heights over their two ends within 0.008 eV of this program's on average (1.0% of their mean size), and 0.04 eV at worst."], "search": "The learned potential PET-MAD relaxed 66 starts, and then 32 changes to the lowest. Some were set aside, as it bonded to a spectator (6 starts); a spectator broke up (2 starts). Another learned potential relaxed the lowest again. DFT relaxed 4 of the proposed structures.", "reaction": "2 H2O(g) + CH4(g) → COOH* + 3.5 H2(g)", "its_energy_eV": {"covered": {"rev-vdW-DF2": 0.81, "r²SCAN+rVV10": 0.91, "optB88-vdW": 0.7, "RPBE": 1.54, "range": "0.84 eV, 85% of their mean size (0.21 eV without RPBE)", "signs": "agree"}, "clean": {"rev-vdW-DF2": 0.97, "r²SCAN+rVV10": 1.05, "optB88-vdW": 0.89, "RPBE": 1.69}}, "rise_from_the_clean_face_eV": {"rev-vdW-DF2": -0.16, "r²SCAN+rVV10": -0.14, "optB88-vdW": -0.19, "RPBE": -0.15, "range": "0.05 eV, 31% of their mean size (0.05 eV without RPBE)", "signs": "agree"}, "in_rev-vdW-DF2": {"bonded": "O to 1 Rh; C to 1 Rh", "bonded_on_the_clean_face": "O to 1 Rh; C to 1 Rh", "bonds_to_the_slab_Å": {"O1–Rh(s)": [2.15], "C2–Rh(s)": [1.96]}, "own_bonds_Å": {"O1–C2": 1.26, "C2–O3": 1.35, "O3–H4": 0.98}, "bader_charge_e": -0.35, "bader_charges_e": {"O1": -1.09, "C2": 1.25, "O3": -1.07, "H4": 0.56}, "work_function_eV": {"the_layer_alone": 3.95, "with_it": 4.15}, "wavenumbers_cm-1": "26 98 141 245 337 482 596 692 1088 1210 1455 3515", "to_the_nearest_spectators_Å": ["O1–H(l) 3.05", "C2–H(l) 3.69", "O1–H(l) 3.99"], "structure_Å": "O1 0.00 0.00 2.01; C2 0.22 -1.22 1.81; O3 0.42 -1.97 2.91; H4 0.57 -2.89 2.59; Rh(s) -0.21 0.66 -0.03; Rh(s) 0.29 -1.97 0.00; H(l) -2.14 2.18 2.08; H(l) 3.91 -1.18 1.72; H(l) 2.87 2.76 1.78"}, "notes": ["Some of the clean face's values are from a cell of another width."], "run_times": ["a search for a fragment's layers with the learned potential PET-MAD (280 atoms): 9,642 s on 16 vCPUs (AMD EPYC).", "anneals by molecular dynamics, and relaxations with a learned potential, and not DFT (168 atoms): 119 s on one shared H100.", "relaxations with a learned potential, and not DFT, 2 runs (168 to 172 atoms): 2 s each on one shared H100.", "rev-vdW-DF2 relaxation of a slab in our DFT code, 8 runs (168 to 172 atoms): 383 to 1,253 s each on 16 vCPUs (AMD EPYC, Intel Xeon).", "rev-vdW-DF2 single point on a slab in our DFT code, with a search for lower electronic states, 4 runs (168 to 172 atoms): 90 to 859 s each on 16 vCPUs (AMD EPYC, Intel Xeon).", "a search for a fragment's poses with the learned potential PET-MAD (124 atoms): 1,204 s on 16 vCPUs (Intel Xeon).", "a search for a fragment's poses among spectators with the learned potential PET-MAD (172 atoms): 709 s on 16 vCPUs (AMD EPYC).", "r²SCAN+rVV10 single point on a slab in our DFT code, with a search for lower electronic states, 2 runs (168 to 172 atoms): 311 to 410 s each on 16 vCPUs (AMD EPYC, Intel Xeon).", "optB88-vdW single point on a slab in our DFT code, with a search for lower electronic states, 2 runs (168 to 172 atoms): 128 to 136 s each on 16 vCPUs (AMD EPYC, Intel Xeon).", "RPBE single point on a slab in our DFT code, with a search for lower electronic states, 2 runs (168 to 172 atoms): 136 to 163 s each on 16 vCPUs (AMD EPYC, Intel Xeon).", "rev-vdW-DF2 force constants of an adsorbate by finite differences in our DFT code (172 atoms): 1,177 s on 16 vCPUs (AMD EPYC)."]}